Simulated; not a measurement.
{"formula": "ZnGaPS", "space_group": "R3m", "property": "Seebeck coefficient against doping and temperature", "of": {"carriers": "holes"}, "method": {"name": "Boltzmann equation at a constant relaxation time, on HSE06's bands with spin–orbit coupling, as our own script fitted them to its levels and r²SCAN's", "program": "The DFT code and BoltzTraP2 26.3.1"}, "notes": ["BoltzTraP2 interpolated the bands from 369 k-points that symmetry leaves distinct, and misses further points near the edges by about 1 meV.", "Each mass is that of one parabolic band with as many holes and the same conductivity or Seebeck coefficient.", "The values without an axis are for grains of all orientations side by side.", "While one sign of carrier conducts, the coefficient depends on how the relaxation time changes with energy, and not on its length. The second set of values has scattering in proportion to the density of states, which in doped crystals missed measurements by more, nearly always falling short, and sometimes had the wrong sign.", "Doping only moves the Fermi level in the static crystal's bands, which is crude at 10²¹ per cm³. Phonon drag and polarons are left out, and whether the crystal can be so doped or so heated isn't calculated.", "The remaining notes are on the crystal's structure and ground state.", "The gap in r²SCAN is typically 20 to 30% too narrow, by our tests."], "caution": "Some of these results are doubtful; see the notes after them.", "values": {"net_doping_per_cm3": [1e+18, 1e+19, 1e+20, 1e+21], "seebeck_coefficient_microvolt_per_K": {"300 K": [463, 277, 131, 40], "600 K": [591, 395, 212, 79], "900 K": [658, 460, 269, 114]}, "seebeck_coefficient_with_scattering_by_density_of_states_microvolt_per_K": {"300 K": [350, 171, 72, 12], "600 K": [489, 296, 135, 36], "900 K": [565, 369, 188, 62]}, "seebeck_coefficient_by_axis_microvolt_per_K": {"a": {"300 K": [462, 277, 132, 37], "600 K": [591, 395, 212, 75], "900 K": [655, 458, 266, 108]}, "c": {"300 K": [469, 279, 126, 63], "600 K": [594, 398, 218, 118], "900 K": [683, 486, 298, 162]}}, "conductivity_over_relaxation_time_1e18_per_ohm_m_s": {"300 K": [0.057, 0.55, 5.2, 43], "600 K": [0.051, 0.51, 5.0, 42], "900 K": [0.048, 0.48, 4.7, 41]}, "conductivity_over_relaxation_time_by_axis_1e18_per_ohm_m_s": {"a": {"300 K": [0.078, 0.76, 7.1, 58], "600 K": [0.07, 0.7, 6.8, 56], "900 K": [0.065, 0.65, 6.4, 54]}, "c": {"300 K": [0.015, 0.15, 1.4, 12], "600 K": [0.014, 0.14, 1.3, 13], "900 K": [0.014, 0.14, 1.3, 15]}}, "fermi_level_below_the_valence_band_top_eV": {"300 K": [-0.06, 0.0, 0.09, 0.31], "600 K": [-0.2, -0.08, 0.06, 0.3], "900 K": [-0.37, -0.19, 0.0, 0.28]}, "conductivity_mass_in_electron_masses": {"300 K": [0.49, 0.51, 0.54, 0.66], "600 K": [0.55, 0.55, 0.57, 0.67], "900 K": [0.59, 0.59, 0.6, 0.69]}, "seebeck_mass_in_electron_masses": {"300 K": [0.79, 0.85, 1.1, 1.3], "600 K": [1.1, 1.1, 1.2, 1.4], "900 K": [1.2, 1.2, 1.2, 1.4]}, "highest_power_factor_over_relaxation_time_1e10_W_per_m_K2_s": {"300 K": 9.3, "600 K": 28, "900 K": 54}, "doping_at_that_power_factor_per_cm3": {"300 K": 2e+20, "600 K": 4e+20, "900 K": 1e+21}, "seebeck_coefficient_at_that_power_factor_microvolt_per_K": {"300 K": 103, "600 K": 122, "900 K": 114}, "gap_of_these_bands_eV": 2.75}, "structure": {"cell": {"a": 3.834, "c": 18.836}, "sites": [["Zn", "3a", 0, 0, 0], ["Ga", "3a", 0, 0, 0.4972], ["P", "3a", 0, 0, 0.1242], ["S", "3a", 0, 0, 0.6218]], "relaxed_in": "r²SCAN", "starting_structure": "a calculated one from the Materials Project"}, "ground_state": {"method": "r²SCAN", "program": "dft", "energy_above_hull_meV_per_atom": 25, "magnetic_order": "none"}, "notes_on_the_results": {"notes": ["The bands are r²SCAN's, corrected by a fit to HSE06's own levels at 58 k-points. Near the edges the fit misses a point that is left out of it by about 3 meV, on average.", "The bands have a gap of 2.75 eV, against a gap of 2.25 eV in r²SCAN with spin–orbit coupling.", "Within 0.3 eV of their top, the valence bands have maxima at Γ (one valley) and at Γ (one valley, 0.06 eV lower).", "The highest power factor is sought among the dopings of 10¹⁷ to 10²¹ per cm³ that give the coefficient the carriers' own sign, and leave the Fermi level within 0.5 eV of the gap. At 900 K it is still rising at one of those limits."], "on_the_method": {"known_error": "In our only tests with gaps over 1 eV in r²SCAN, on three oxides and TiCoSb, whose gaps reach 2.2 eV, it fell short of all 14 measured coefficients, typically by a third."}}, "run_times": {"this_property": ["r²SCAN+SOC single point with band energies, 5 runs (4 atoms, 108 k-points): from 6 s (bands at 3 k-points) to 17 s (bands at 58 k-points) on 4 vCPUs (AMD EPYC), summing to 43 s.", "r²SCAN+SOC single point with band energies, 2 runs (4 atoms, 108 k-points): 11 s (bands at 164 k-points) and 15 s (bands at 189 k-points) on 16 vCPUs (AMD EPYC).", "Gaussian-process model of a hybrid's correction to the bands, 3 runs: 1 to 2 s each on 4 vCPUs (AMD EPYC), summing to 4 s.", "HSE06+SOC single point with band energies, 2 runs (4 atoms, 64 k-points, light settings): 44 s (bands at 20 k-points) and 46 s (bands at 28 k-points) on 16 vCPUs (AMD EPYC).", "BoltzTraP2, band interpolation and Boltzmann transport (4 atoms, 10 bands, 369 irreducible k-points): 22 s on 4 vCPUs (AMD EPYC).", "BoltzTraP2, band interpolation and search for valleys (4 atoms, 10 bands, 369 irreducible k-points): 24 s on 4 vCPUs (AMD EPYC).", "Together these used 37 vCPU-minutes."]}}